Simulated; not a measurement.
{"formula": "Mg2Si2As3P", "space_group": "C2", "property": "point defect", "of": {"defect": "Al on Mg's site"}, "method": {"name": "r²SCAN supercell at one k-point, searched from several starting structures in PBEsol, corrected for its size, and set against HSE06's band edges", "program": "VASP 6.6.1, with our DFT code for the band edges and the permittivity, and pydefect 0.10.1 for the correction"}, "notes": ["Charges from +1 to −1 were calculated, in a supercell of 48 atoms whose images lie 10.7 Å apart. There, at one mean-value k-point, away from Γ, VASP relaxed eleven defect structures with PBEsol, and then, with r²SCAN, the best at each charge that the defect held. A relaxation stops, often at its first step in the second functional, once it is predicted to gain under 4 meV more in the first or 8 meV in the second, and that gain is counted. One that runs out of steps may have up to 50 meV left. The size correction (after Kumagai and Oba) uses a static permittivity of 10.6 to 10.9 by axis.", "Only the nearest neighbours are listed, so longer bonds may be left out.", "The remaining notes are on the crystal's structure and ground state.", "The gap in r²SCAN is typically 20 to 30% too narrow, by our tests."], "values": {"host_band_gap_eV": 1.84, "stable_charges": [1, 0], "transition_levels": [{"charges": "+1/0", "above_valence_band_eV": 1.79, "below_conduction_band_eV": 0.04, "kind": "shallow donor"}], "formation_energy_with_fermi_level_at_valence_band_top_eV": {"+1": -0.5, "0": 1.3, "-1": 3.71}, "formation_energy_with_fermi_level_in_mid_gap_eV": 0.42, "growth_for_these_energies": {"favours_the_defect": "most", "chemical_potentials_from_elements_at_0_K_eV": {"Al": -1.03, "Mg": -1.19}, "in_equilibrium_with": ["solid MgSiAs₂ from the Materials Project", "solid MgSiP₂ from the Materials Project", "solid AlP from the Materials Project", "solid SiAs (structure by analogy)"]}}, "structure": {"cell": {"a": 12.021, "b": 5.885, "c": 5.848, "beta": 118.53}, "sites": [["Mg", "4c", 0.1212, 0, 0.8647], ["Si", "4c", 0.123, 0.4879, 0.3784], ["As", "2a", 0, 0.7034, 0], ["As", "4c", 0.2501, 0.7409, 0.7149], ["P", "2b", 0, 0.2853, 0.5]], "relaxed_in": "r²SCAN", "starting_structure": "a calculated one from the Open Quantum Materials Database"}, "ground_state": {"method": "r²SCAN", "program": "our DFT code", "energy_above_hull_meV_per_atom": 2, "magnetic_order": "none"}, "notes_on_the_results": {"notes": ["Aligned by the mean electrostatic potential, HSE06's valence-band top lies 0.24 eV below r²SCAN's, and its conduction-band bottom 0.07 eV above r²SCAN's, whose gap is 1.52 eV with the supercell's settings. Unless it is said below, a deep level stays put while those edges move, so its depth changes by that edge's shift.", "The level (+1/0) is shallow: no deeper state of its electron was found by a search that began in PBEsol, and a hydrogen-like model with a calculated band mass of 0.35 free-electron masses binds it by roughly 0.042 eV. No negative state was found to be stable in the gap (though the crossing (+1/−1) lies only 0.27 eV inside the conduction band).", "At a charge of +1, it has 1 P at 2.45 Å and 3 As at 2.51 to 2.53 Å, where Mg had 1 P at 2.55 Å and 3 As at 2.61 Å.", "At a charge of −1 it or the atoms near it can rearrange, but the best such structure that was found misses being stable by 0.58 eV where it comes nearest: it has 3 As at 2.50 to 2.53 Å, 1 P at 2.64 Å and 1 Si at 2.65 Å, where Mg had 1 P at 2.55 Å and 3 As at 2.61 Å, and lies 0.3 Å off the site, and one Si atom has moved 1.3 Å towards the defect's site.", "These energies put the crystal 2 meV per atom above its competing phases of other formulas, which is within the functional's error, so it is taken as level with them, which narrows the chemical potentials' range or fixes them.", "At a charge of −1 the extra electrons spread widely from each of the search's usual starting structures that settled in PBEsol, whose conduction band lies too low. So four distorted starting structures were relaxed again at a k-point where that band lies 0.34 eV higher. The lowest structure that kept those electrons localised was relaxed in r²SCAN at the usual k-point, and kept them there too.", "With the Fermi level less than 0.50 eV above the valence-band top its energy is below zero, so it would form until it had pushed the Fermi level back."], "on_the_method": {"known_error": "Twenty donors' levels were 0.15 eV from measured ones on average, but the seven deeper than 0.1 eV were 0.4 off and the worst 1.4; formation energies were 0.5 eV off for Schottky and Frenkel pairs, nearly all in halides, and a like calculation of neutral oxygen vacancies was 0.8 eV off."}}, "run_times": {"this_property": ["Our DFT code, r²SCAN single point (8 atoms, 60 k-points): 12 s on 4 vCPUs (Intel Xeon Platinum 8259CL).", "Our DFT code, HSE06 single point with band energies (8 atoms, 60 k-points, bands at 4 k-points): 65 s on 16 vCPUs (AMD EPYC).", "Our DFT code, r²SCAN single point with band energies (8 atoms, 5×5×5 k-mesh, bands at 4 k-points): 11 s on 4 vCPUs (AMD EPYC).", "Our DFT code, r²SCAN DFPT Γ-point phonons, permittivity and Born charges with their ground state (8 atoms, 75 k-points, further k-points of its own for the field's response): 75 s on 4 vCPUs (Intel Xeon 6975P-C).", "pydefect, finite-size charge corrections, 11 runs: 2 s each on 4 vCPUs (AMD EPYC), summing to 22 s.", "Its runs, timed or not, include those on the perfect crystal, and any on an element, but not those behind its hull of competing phases."]}}